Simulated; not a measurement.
{"formula": "Ca3Si2P4", "space_group": "P2_1/c", "property": "lattice thermal conductivity", "of": {"temperature_K": 600}, "method": {"name": "the phonons' Boltzmann equation with three-phonon, four-phonon and isotope scattering, and wave-like tunnelling between branches, on forces from r²SCAN", "program": "The DFT code, phono3py 4.13 and FourPhonon 1.3, with our own scripts for the force constants", "known_error": "In our test of r²SCAN near 300 K on 44 crystals that are bonded in three dimensions, it lay typically 13% above single crystals' measured values and 50% above polycrystals', and one in ten was off by a factor of 2."}, "notes": ["The crystal is taken as perfectly ordered, and any mixing of its elements on one kind of site, as in a solid solution, would usually lower the conductivity, and greatly if their masses differ widely.", "The conductivity is a mean over directions, for the perfect lattice as it is at 0 K, whether or not that survives to this temperature.", "The force constants were fitted to the forces in 70 randomly displaced supercells, with Born charges found by perturbation theory with r²SCAN.", "The strongest bonds set the cubic forces' share, which says little of a loosely held atom.", "The carriers' medians are weighted by the heat that each mode carries, and that of the free path needn't be the product of the other two. These medians follow whichever modes still carry the heat, so more scattering can raise them.", "Branches are counted from the lowest at each wavevector.", "The phonons' mesh has 147 wavevectors, and a listed mode's share of the heat is that of all its equivalent wavevectors together. The modes nearest Γ also stand for the longer waves that the mesh misses, so their shares, and those of the lowest frequencies, depend on the mesh.", "Tunnelling between branches is in the conductivity, and is left out of the shares of the heat and of the medians.", "An element's sites are numbered in the order in which the structure lists them.", "Wavevectors q are in the reciprocal axes of the conventional cell.", "The remaining notes are on the crystal's structure and ground state.", "The gap in r²SCAN is typically 20 to 30% too narrow, by our tests."], "values": {"conductivity_W_per_m_K": 3.2, "conductivity_by_axis_W_per_m_K": {"a": 3.1, "b": 3.0, "c": 3.6}, "principal_conductivities_W_per_m_K": [3.0, 3.0, 3.6], "isotopically_pure_conductivity_W_per_m_K": 3.2, "conductivity_in_100_nm_grains_W_per_m_K": 2.4, "conductivity_by_axis_within_one_100_nm_grain_W_per_m_K": {"a": 2.4, "b": 2.2, "c": 2.7}, "frequency_below_which_heat_is_carried_in_100_nm_grains_cm-1": {"50%": 78, "90%": 166}, "percent_of_heat_by_the_lowest_three_branches_in_100_nm_grains": 51, "lattice_thermal_diffusivity_mm2_per_s": 1.8, "isochoric_heat_capacity_MJ_per_m3_K": 1.83, "heat_carriers": {"median_free_path_nm": 23, "median_speed_km_per_s": 3.6, "median_lifetime_ps": 6.2, "percent_of_heat_capacity_that_carries_half_the_heat": 0.74}, "frequency_below_which_heat_is_carried_cm-1": {"50%": 64, "90%": 147}, "percent_of_heat_by_frequency_cm-1": {"0 to 40": 21, "40 to 60": 24, "60 to 80": 18, "80 to 100": 14, "100 to 120": 8, "120 to 140": 4, "140 to 160": 3, "160 to 180": 2, "180 to 200": 2, "over 200": 4}, "percent_of_heat_by_branch": {"1": 29, "2": 16, "3": 16, "4": 6, "5": 8, "6": 4, "7 to 108": 21}, "modes_that_carry_the_most_heat": [{"branch": 3, "at": "q = (0, 0, 1/7)", "equivalent_wavevectors": 2, "frequency_cm-1": 50, "speed_km_per_s": 6.6, "lifetime_ps": 19, "percent_of_heat": 4.2}, {"branch": 1, "at": "q = (0, 1/3, 1/7)", "equivalent_wavevectors": 4, "frequency_cm-1": 36, "speed_km_per_s": 3.5, "lifetime_ps": 39, "percent_of_heat": 4.2}, {"branch": 1, "at": "q = (1/7, 1/3, 0)", "equivalent_wavevectors": 4, "frequency_cm-1": 36, "speed_km_per_s": 3.6, "lifetime_ps": 37, "percent_of_heat": 4.0}, {"branch": 1, "at": "q = (0, 1/3, 0)", "equivalent_wavevectors": 2, "frequency_cm-1": 25, "speed_km_per_s": 3.9, "lifetime_ps": 54, "percent_of_heat": 3.9}, {"branch": 2, "at": "q = (1/7, 0, −1/7)", "equivalent_wavevectors": 2, "frequency_cm-1": 32, "speed_km_per_s": 3.7, "lifetime_ps": 45, "percent_of_heat": 3.2}, {"branch": 3, "at": "q = (1/7, 0, 0)", "equivalent_wavevectors": 2, "frequency_cm-1": 47, "speed_km_per_s": 6.4, "lifetime_ps": 15, "percent_of_heat": 2.9}, {"branch": 1, "at": "q = (1/7, 0, −1/7)", "equivalent_wavevectors": 2, "frequency_cm-1": 31, "speed_km_per_s": 3.5, "lifetime_ps": 38, "percent_of_heat": 2.5}, {"branch": 3, "at": "q = (0, 1/3, 0)", "equivalent_wavevectors": 2, "frequency_cm-1": 43, "speed_km_per_s": 6.5, "lifetime_ps": 11, "percent_of_heat": 2.3}], "heat_capacity_weighted_anharmonic_linewidth_percent_of_frequency": 2.0, "cubic_forces_at_classical_thermal_displacements_percent_of_harmonic": 25, "four_phonon_percent_of_heat_carrying_phonons_scattering": 8, "tunnelling_percent_of_conductivity": 17}, "structure": {"cell": {"a": 7.092, "b": 17.241, "c": 6.931, "beta": 111.77}, "sites": [["Ca", "4e", 0.2168, 0.1837, 0.012], ["Ca", "4e", 0.256, 0.0623, 0.5117], ["Ca", "4e", 0.2613, 0.5581, 0.5046], ["Si", "4e", 0.212, 0.6282, 0.0287], ["Si", "4e", 0.316, 0.7416, 0.9145], ["P", "4e", 0.0102, 0.5615, 0.7563], ["P", "4e", 0.0453, 0.686, 0.2216], ["P", "4e", 0.4927, 0.5681, 0.2389], ["P", "4e", 0.4992, 0.6994, 0.7234]], "relaxed_in": "r²SCAN", "starting_structure": "a calculated one from the Materials Project"}, "ground_state": {"method": "r²SCAN", "program": "dft", "energy_above_hull_meV_per_atom": 0, "magnetic_order": "none"}, "notes_on_the_results": {"notes": ["The direction of the lowest principal value lies along b.", "The conductivity would be 9% higher without four-phonon scattering, and unchanged in the relaxation-time approximation.", "Our own correction for the longest sound waves, which phono3py's mesh samples poorly, gives 14% of the conductivity.", "The grains' walls are taken to scatter every phonon. The conductivity in grains includes 0.54 W/(m K) of tunnelling, which was calculated again with the walls' scattering added to the modes' widths. The values by axis within one grain include tunnelling.", "Tunnelling isn't calculated again for the mean values without four-phonon scattering and with one isotope of each element, but is held at 0.54 W/(m K).", "By the fitted force constants, the lowest optical mode at Γ is 70 cm⁻¹, with 41% of its kinetic energy on P (19% on P4 and 15% on P2), 34% on Ca (25% on Ca1) and 25% on Si (16% on Si2); and the lowest mode of the waves that double the cell, at q = (0, 1/2, 0), is 37 cm⁻¹, with 41% of its kinetic energy on Ca (14% on Ca1 and 13% on Ca2), 41% on P (10% on P4 and 10% on P1) and 18% on Si. Under 40 cm⁻¹ the fit can be off by tens of cm⁻¹, and can hide a weak instability. A mode can be low because its atoms are heavy, so these shares needn't show which atom is held most loosely.", "A separate calculation of its harmonic spectrum, by frozen waves, found no imaginary mode at its own wavevectors."]}, "run_times": {"this_property": ["Drawing of randomly displaced supercells: 4 s on 4 vCPUs (Intel Xeon).", "r²SCAN single point, 74 runs: from 10 s (108 atoms, 3 k-points) to 1.8 min (180 atoms, 2×2×2 k-mesh) on 16 vCPUs, summing to 38 min.", "r²SCAN DFPT permittivity and Born charges with their ground state (36 atoms, 30 k-points, further k-points of its own for the field's response): 3.0 min on 16 vCPUs (AMD EPYC).", "phono3py and FourPhonon, phonon Boltzmann transport with three-phonon scattering and randomly sampled four-phonon processes, after a fit of force constants to given forces (36 atoms, 147 three-phonon q-points): 16 min on 16 vCPUs (AMD EPYC).", "Together these used 15 vCPU-hours."]}}